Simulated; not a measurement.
{"formula": "Ca2IrCu", "space_group": "Amm2", "property": "Bader charges", "method": {"name": "r²SCAN, with Bader's analysis of the density", "program": "our DFT code", "known_error": "In our tests on over 100 crystals, our DFT code's and VASP's mean charges of an element differed by 0.01 e in the median, and by about 0.3 e at most, in perchlorates, where our DFT code's match a calculation with all the electrons."}, "notes": ["A Bader charge is not an oxidation state: in a salt it's usually smaller, and in an alloy it also counts how the atoms share the space.", "Our own script averages the atoms' charges, and gives any maximum of the density on a bond between two like atoms of a non-metal or metalloid to those atoms.", "Electrons between the atoms, as in an electride, count as an atom's unless the density has a maximum there.", "The values leave out spin–orbit coupling."], "structure": {"cell": {"a": 4.237, "b": 4.185, "c": 10.281}, "sites": [["Ca", "2a", 0, 0, 0], ["Ca", "2b", 0.5, 0, 0.2842], ["Ir", "2a", 0, 0, 0.7], ["Cu", "2b", 0.5, 0, 0.5862]], "relaxed_in": "r²SCAN", "starting_structure": "a calculated one from the Alexandria database"}, "values": {"mean_charges_e": {"Ca": 1.32, "Ir": -1.85, "Cu": -0.8}, "mean_basin_volumes_Å3": {"Ca": 15.0, "Ir": 36.0, "Cu": 25.2}}, "ground_state": {"method": "r²SCAN", "program": "our DFT code", "energy_above_hull_meV_per_atom": 74, "magnetic_order": "none"}, "run_times": {"this_property": ["Our DFT code, r²SCAN single point with Bader charges (4 atoms, 2,304 k-points): 42 s on 4 vCPUs (Intel Xeon)."]}}